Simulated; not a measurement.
{"formula": "LaB3O6", "space_group": "C2/c", "property": "phonon spectrum", "method": {"name": "harmonic phonons by finite displacements in r²SCAN", "program": "The DFT code for the forces and phonopy 4.13 for the interpolation, with our own scripts for the force constants and sums", "known_error": "In our tests of r²SCAN on insulators without moments, the highest optical frequency at Γ, without any longitudinal shift, was typically 1.3% from the measured one (91 crystals) and the entropy at 298 K 1.2% (62), with nine in ten within about 6 and 4%, but one soft polar mode was 30% too low."}, "notes": ["The force constants are from frozen waves at 6 distinct wavevectors, on a superlattice that is at least 12 Å across.", "The LO–TO splitting is from Born charges and ε∞ found by perturbation theory with r²SCAN.", "The optical frequencies at Γ are without the shift of the longitudinal modes.", "The sums over the modes are given whether or not the crystal survives to each temperature, and leave out anharmonicity and thermal expansion.", "An instability between the calculated wavevectors could be missed, as could a weak one to a uniform strain.", "The Debye temperature is that of a Debye spectrum with the same mean frequency, and can lie far from the usual one, which rests on the sound waves.", "The dispersion's lines are in the reciprocal axes of the conventional cell, and run from Γ up to the wave that doubles the primitive cell. A point with * is interpolated, which is least sure for the lowest branches, and can make a real mode imaginary. At ζ = 0 the longitudinal modes have their shift for that direction.", "Wavevectors q are in the reciprocal axes of the conventional cell.", "The remaining notes are on the crystal's structure and ground state.", "The gap in r²SCAN is typically 20 to 30% too narrow, by our tests."], "structure": {"cell": {"a": 9.943, "b": 8.177, "c": 6.515, "beta": 127.09}, "sites": [["La", "4e", 0, 0.1994, 0.25], ["B", "4e", 0, 0.7784, 0.25], ["B", "8f", 0.2264, 0.4304, 0.08], ["O", "8f", 0.1029, 0.3123, 0.9893], ["O", "8f", 0.1062, 0.1142, 0.7163], ["O", "8f", 0.2012, 0.4162, 0.4957]], "relaxed_in": "r²SCAN", "starting_structure": "a measured one from the Crystallography Open Database"}, "values": {"has_imaginary_modes": false, "highest_frequency_cm-1": 1552, "optical_frequencies_at_gamma_cm-1": [106, 111, 131, 144, 149, 160, 161, 170, 178, 195, 196, 201, 204, 224, 238, 247, 299, 301, 336, 350, 352, 373, 454, 492, 519, 520, 522, 540, 544, 579, 610, 612, 629, 662, 674, 751, 755, 763, 768, 803, 806, 869, 909, 911, 945, 1037, 1075, 1089, 1090, 1159, 1178, 1199, 1285, 1377, 1399, 1411, 1417], "highest_longitudinal_frequency_at_gamma_cm-1": 1552, "frequencies_at_zone_boundary_cm-1": {"q = (1, 0, 0)": [58, 94, 96, 107, 117, 119, 133, 147, 163, 171, 178, 186, 198, 201, 204, 206, 207, 226, 230, 297, 305, 337, 356, 386, 404, 460, 500, 520, 522, 522, 526, 541, 551, 616, 619, 622, 669, 699, 722, 737, 784, 791, 803, 815, 879, 907, 916, 945, 1070, 1080, 1090, 1125, 1159, 1165, 1182, 1341, 1375, 1385, 1387, 1522], "q = (1/2, 1/2, 0)": [76, 78, 93, 103, 127, 129, 149, 151, 167, 176, 181, 182, 196, 198, 201, 210, 221, 222, 255, 261, 301, 322, 338, 352, 440, 449, 498, 506, 523, 532, 561, 566, 578, 580, 607, 609, 686, 686, 705, 712, 762, 765, 869, 871, 892, 897, 932, 932, 1019, 1072, 1091, 1105, 1179, 1186, 1245, 1261, 1385, 1392, 1422, 1498], "q = (1/2, 1/2, 1/2)": [96, 98, 113, 120, 126, 132, 140, 147, 157, 167, 170, 186, 189, 205, 209, 213, 222, 223, 279, 289, 308, 340, 343, 345, 373, 456, 502, 516, 522, 523, 533, 549, 559, 612, 620, 622, 668, 688, 741, 753, 772, 773, 802, 816, 885, 910, 914, 956, 1058, 1071, 1102, 1103, 1165, 1165, 1205, 1302, 1388, 1391, 1431, 1462], "q = (1, 0, 1/2)": [101, 101, 119, 119, 128, 128, 153, 153, 175, 175, 177, 177, 186, 186, 203, 203, 249, 249, 270, 270, 303, 303, 331, 331, 426, 426, 503, 503, 528, 528, 567, 567, 583, 583, 608, 608, 690, 690, 712, 712, 757, 757, 872, 872, 906, 906, 935, 935, 1044, 1044, 1090, 1090, 1193, 1193, 1242, 1242, 1378, 1378, 1444, 1444], "q = (0, 0, 1/2)": [104, 104, 116, 116, 146, 146, 150, 150, 163, 163, 178, 178, 196, 196, 205, 205, 231, 231, 276, 276, 303, 303, 344, 344, 428, 428, 502, 502, 520, 520, 568, 568, 580, 580, 607, 607, 692, 692, 716, 716, 762, 762, 868, 868, 890, 890, 929, 929, 1031, 1031, 1116, 1116, 1184, 1184, 1270, 1270, 1381, 1381, 1433, 1433]}, "dispersion_cm-1": {"(ζ, 0, 0)": {"ζ = 0": [0, 0, 0, 106, 111, 131, 149, 153, 160, 161, 170, 179, 195, 196, 202, 204, 238, 247, 261, 299, 307, 336, 350, 352, 373, 454, 494, 520, 522, 540, 541, 544, 579, 610, 629, 632, 662, 675, 751, 755, 763, 768, 803, 806, 899, 909, 911, 997, 1037, 1075, 1089, 1090, 1178, 1199, 1285, 1305, 1378, 1399, 1411, 1417], "ζ = 1/2*": [63, 86, 100, 119, 135, 137, 149, 156, 168, 170, 177, 183, 190, 194, 203, 207, 223, 237, 264, 271, 301, 313, 332, 350, 424, 432, 500, 506, 521, 532, 568, 572, 582, 587, 602, 610, 682, 694, 710, 727, 748, 774, 864, 866, 885, 905, 930, 932, 1020, 1067, 1094, 1117, 1181, 1182, 1234, 1319, 1375, 1377, 1407, 1480], "ζ = 1": [58, 94, 96, 107, 117, 119, 133, 147, 163, 171, 178, 186, 198, 201, 204, 206, 207, 226, 230, 297, 305, 337, 356, 386, 404, 460, 500, 520, 522, 522, 526, 541, 551, 616, 619, 622, 669, 699, 722, 737, 784, 791, 803, 815, 879, 907, 916, 945, 1070, 1080, 1090, 1125, 1159, 1165, 1182, 1341, 1375, 1385, 1387, 1522]}, "(0, ζ, 0)": {"ζ = 0": [0, 0, 0, 106, 111, 131, 144, 149, 161, 162, 170, 178, 196, 201, 204, 224, 238, 247, 251, 301, 307, 342, 350, 352, 375, 454, 492, 519, 520, 522, 540, 544, 582, 610, 612, 629, 662, 674, 752, 755, 763, 772, 806, 829, 869, 909, 911, 945, 1075, 1089, 1090, 1090, 1159, 1178, 1199, 1286, 1377, 1411, 1417, 1552], "ζ = 1/2*": [42, 87, 102, 116, 135, 135, 137, 152, 155, 163, 178, 183, 189, 198, 206, 209, 211, 234, 256, 292, 305, 341, 342, 360, 377, 454, 501, 519, 520, 524, 532, 545, 571, 608, 619, 632, 665, 683, 735, 752, 772, 780, 799, 823, 876, 908, 911, 949, 1070, 1088, 1091, 1103, 1166, 1166, 1189, 1317, 1382, 1395, 1399, 1537], "ζ = 1": [58, 94, 96, 107, 117, 119, 133, 147, 163, 171, 178, 186, 198, 201, 204, 206, 207, 226, 230, 297, 305, 337, 356, 386, 404, 460, 500, 520, 522, 522, 526, 541, 551, 616, 619, 622, 669, 699, 722, 737, 784, 791, 803, 815, 879, 907, 916, 945, 1070, 1080, 1090, 1125, 1159, 1165, 1182, 1341, 1375, 1385, 1387, 1522]}, "(0, 0, ζ)": {"ζ = 0": [0, 0, 0, 106, 111, 131, 144, 149, 160, 161, 170, 195, 196, 201, 204, 209, 238, 247, 257, 299, 309, 336, 350, 352, 373, 454, 494, 520, 522, 528, 540, 544, 579, 610, 616, 629, 662, 685, 751, 755, 763, 768, 803, 806, 870, 909, 911, 989, 1037, 1075, 1089, 1095, 1178, 1199, 1261, 1285, 1396, 1399, 1411, 1417], "ζ = 1/4*": [66, 67, 104, 108, 120, 138, 149, 161, 162, 166, 168, 183, 196, 196, 210, 219, 223, 225, 260, 286, 308, 333, 348, 348, 383, 474, 477, 509, 518, 531, 547, 566, 572, 595, 601, 643, 661, 692, 723, 744, 756, 769, 825, 851, 872, 909, 910, 970, 1034, 1046, 1101, 1114, 1177, 1196, 1262, 1278, 1384, 1389, 1422, 1431], "ζ = 1/2": [104, 104, 116, 116, 146, 146, 150, 150, 163, 163, 178, 178, 196, 196, 205, 205, 231, 231, 276, 276, 303, 303, 344, 344, 428, 428, 502, 502, 520, 520, 568, 568, 580, 580, 607, 607, 692, 692, 716, 716, 762, 762, 868, 868, 890, 890, 929, 929, 1031, 1031, 1116, 1116, 1184, 1184, 1270, 1270, 1381, 1381, 1433, 1433]}}, "density_of_states": {"bin_width_cm-1": 100, "percent_of_modes": [4, 19, 10, 8, 4, 12, 7, 7, 5, 5, 5, 6, 2, 4, 3, 0]}, "mean_frequency_cm-1": 595, "mean_frequency_by_element_cm-1": {"La": 139, "B": 876, "O": 530}, "debye_temperature_of_the_mean_frequency_K": 1142, "widest_gap_cm-1": 33, "branch_groups": [{"branches": 42, "range_cm-1": [0, 791], "kinetic_energy_percent": {"O": 67, "B": 19, "La": 14}}, {"branches": 6, "range_cm-1": [799, 998], "kinetic_energy_percent": {"B": 52, "O": 48}}, {"branches": 4, "range_cm-1": [1018, 1127], "kinetic_energy_percent": {"O": 60, "B": 40}}, {"branches": 4, "range_cm-1": [1159, 1341], "kinetic_energy_percent": {"B": 66, "O": 34}}, {"branches": 4, "range_cm-1": [1374, 1552], "kinetic_energy_percent": {"B": 71, "O": 29}}], "zero_point_energy_meV_per_atom": 110.7, "vibrational_free_energy_meV_per_atom": {"50 K": 111, "100 K": 110, "200 K": 103, "298 K": 92, "600 K": 28, "1000 K": -104}, "vibrational_entropy_J_per_K_mol_atoms": {"50 K": 0.8, "100 K": 3.3, "200 K": 8.9, "298 K": 13.8, "600 K": 26.0, "1000 K": 37.2}, "isochoric_heat_capacity_J_per_K_mol_atoms": {"50 K": 2.0, "100 K": 5.7, "200 K": 10.6, "298 K": 14.2, "600 K": 20.3, "1000 K": 23.0}, "isochoric_specific_heat_at_298_K_J_per_g_K": 0.533, "mean_on_site_force_constant_N_per_m": {"La": 201, "B": 580, "O": 381}, "rms_displacement_along_one_axis_at_298_K_Å": {"La": 0.068, "B": 0.072, "O": 0.09}, "rms_displacement_along_one_axis_at_0_K_Å": {"La": 0.032, "B": 0.051, "O": 0.057}, "rms_displacement_by_axis_at_298_K_Å": {"La": {"a": 0.069, "b": 0.068, "c": 0.074}, "B": {"a": 0.074, "b": 0.069, "c": 0.082}, "O": {"a": 0.093, "b": 0.085, "c": 0.104}}}, "ground_state": {"method": "r²SCAN", "program": "dft", "energy_above_hull_meV_per_atom": 7, "magnetic_order": "none"}, "notes_on_the_results": {"notes": ["The zone's boundary is listed only where a wave doubles the cell. The softest mode there has 51% of its kinetic energy on O and 44% on La. O moves furthest."]}, "run_times": {"this_property": ["r²SCAN single point, 33 runs (20 atoms, 4×4×4 k-mesh): 14 to 27 s each on 4 vCPUs (AMD EPYC), summing to 12 min.", "r²SCAN single point, 108 runs (40 atoms, 32 k-points): 11 to 22 s each on 16 vCPUs, summing to 26 min.", "r²SCAN DFPT permittivity and Born charges with their ground state (20 atoms, 48 k-points, further k-points of its own for the field's response): 9 s on 16 vCPUs (AMD EPYC).", "phonopy, phonon spectrum and thermal properties from given force constants (20 atoms): 7 s on 4 vCPUs (AMD EPYC).", "phonopy, phonon density of states from given force constants (20 atoms): 3 s on 4 vCPUs (AMD EPYC).", "phonopy, phonon dispersion from given force constants (20 atoms): 2 s on 4 vCPUs (AMD EPYC).", "Together these used 7.9 vCPU-hours."]}}